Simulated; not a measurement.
{"formula": "CaGa2As2O7", "space_group": "R32", "property": "dielectric response", "method": {"name": "r²SCAN perturbation theory, at 0 K", "program": "dft", "known_error": "In our tests against measurements, in r²SCAN, electronic permittivities of main-group and closed-shell compounds were typically 4% too high (65 crystals), and static ones under 20 were 4% off (85, mostly measured at room temperature)."}, "notes": ["The indices and the reflectance, at normal incidence, hold well below the gap and above the vibrations, and the polarisability is by Clausius and Mossotti's relation. A single permittivity is a mean over directions, and the single index and the reflectance follow from the mean electronic permittivity. The principal indices are listed lowest first, and the birefringence is their spread.", "Tensors have x along a and y in the plane of a and b, and a Born tensor is that of the atom at its site's listed position, with a row for each direction of the field. An element's sites are numbered in the structure's order.", "The listed frequencies are harmonic, at Γ and transverse, with each degenerate set given once. Stability away from Γ wasn't calculated.", "The static permittivity is for a cell that keeps its shape, so it leaves out any part from a piezoelectric strain.", "The remaining notes are on the crystal's structure and ground state.", "The gap in r²SCAN is typically 20 to 30% too narrow, by our tests."], "values": {"static_permittivity": 9.49, "electronic_permittivity": 3.18, "ionic_permittivity": 6.31, "refractive_index": 1.78, "principal_refractive_indices": [1.706, 1.821, 1.821], "birefringence": 0.115, "reflectance_below_the_gap": 0.079, "electronic_polarisability_Å3_per_formula_unit": 18.3, "static_permittivity_tensor": [[11.4, 0, 0], [0, 11.4, 0], [0, 0, 5.66]], "electronic_permittivity_tensor": [[3.32, 0, 0], [0, 3.32, 0], [0, 0, 2.91]], "born_charges_e": [{"site": "Ca", "mean": 2.61, "tensor": [[2.45, 0, 0], [0, 2.45, 0], [0, 0, 2.93]]}, {"site": "Ga", "mean": 2.8, "tensor": [[2.92, 0.35, 0], [-0.35, 2.92, 0], [0, 0, 2.54]]}, {"site": "As", "mean": 2.43, "tensor": [[2.82, 0.27, 0], [-0.27, 2.82, 0], [0, 0, 1.63]]}, {"site": "O1", "mean": -1.89, "tensor": [[-1.48, 0, 0], [0, -1.48, 0], [0, 0, -2.73]]}, {"site": "O2", "mean": -1.86, "tensor": [[-1.42, 0.31, 0.5], [0.32, -2.74, -0.68], [0.41, -0.08, -1.43]]}], "infrared_active_frequencies_cm-1": [47, 82, 154, 173, 192, 226, 228, 281, 286, 292, 542, 559, 563, 617, 620, 743, 951], "permittivity_that_each_adds": [0.73, 1.53, 0.1, 1.07, 0.22, 0.49, 0.05, 0.1, 0.01, 0.62, 0.11, 0.26, 0.49, 0.19, 0.29, 0.01, 0.05], "other_optical_frequencies_cm-1": [151, 301, 308, 629, 755], "highest_polar_longitudinal_frequency_cm-1": 979}, "structure": {"cell": {"a": 5.174, "c": 23.58}, "sites": [["Ca", "3a", 0, 0, 0], ["Ga", "6c", 0, 0, 0.425], ["As", "6c", 0, 0, 0.2317], ["O", "3b", 0, 0, 0.5], ["O", "18f", 0.0264, 0.3103, 0.2704]], "relaxed_in": "r²SCAN", "starting_structure": "a calculated one from the Open Quantum Materials Database"}, "ground_state": {"method": "r²SCAN", "program": "dft", "energy_above_hull_meV_per_atom": 21, "magnetic_order": "none"}, "notes_on_the_results": {"notes": ["Of the 6.31 that the ions add to the mean permittivity, 1.53 comes from the vibration at 82 cm⁻¹ (kinetic energy 77% O and 20% As), 1.07 from that at 173 cm⁻¹ (75% Ca and 13% O) and 0.73 from that at 47 cm⁻¹ (43% O, 30% As and 27% Ga). The polar vibrations' mean frequency, weighted by what each adds and taken over inverse squares, is 100 cm⁻¹.", "The lowest optical vibration's kinetic energy is 43% O, 30% As and 27% Ga, and the highest one's 93% O."]}, "run_times": {"this_property": ["r²SCAN DFPT Γ-point phonons, permittivity and Born charges with their ground state (12 atoms, 49 k-points, further k-points of its own for the field's response): 18 s on 16 vCPUs (AMD EPYC)."]}}